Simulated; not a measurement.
{"formula": "PbTi3O7", "space_group": "P2_1/m", "property": "effective masses", "method": {"name": "r²SCAN without spin–orbit coupling or phonons, as the bare bands' conductivity masses, averaged over each edge's carriers at 300 K", "program": "The DFT code and BoltzTraP2 26.3.1", "known_error": "We have no test on bands as narrow as its electrons', whose masses depend strongly on the functional, and whose real carriers often hop as small polarons, while in our tests the holes' masses of nine semiconductors were 13% off HSE06's."}, "notes": ["A carrier's mass is the harmonic mean over directions.", "The distance to the next band is the least at one k-point, among the states within 0.1 eV of the edge.", "Values are capped at 50 mₑ. A heavier mass is only rough, and the interpolation's noise can make it far too light.", "Coordinates of k are in the reciprocal axes of the conventional cell.", "The remaining notes are on the crystal's structure and ground state.", "The gap in r²SCAN is typically 20 to 30% too narrow, by our tests."], "caution": "Some of these results are doubtful; see the notes after them.", "structure": {"cell": {"a": 6.607, "b": 3.805, "c": 10.757, "beta": 98.2}, "sites": [["Pb", "2e", 0.0042, 0.25, 0.1503], ["Ti", "2e", 0.2538, 0.25, 0.6553], ["Ti", "2e", 0.5517, 0.25, 0.8986], ["Ti", "2e", 0.6942, 0.25, 0.5653], ["O", "2e", 0.2504, 0.25, 0.8237], ["O", "2e", 0.3556, 0.25, 0.4787], ["O", "2e", 0.4741, 0.25, 0.0732], ["O", "2e", 0.566, 0.25, 0.7143], ["O", "2e", 0.7443, 0.25, 0.383], ["O", "2e", 0.8324, 0.25, 0.9443], ["O", "2e", 0.9553, 0.25, 0.629]], "relaxed_in": "r²SCAN", "starting_structure": "a calculated one from the Materials Project"}, "values": {"electron_mass_mₑ": 3.1, "electron_masses_by_direction_mₑ": {"along b": 1.3, "along a": 5.5, "normal to the ab plane": "over 50"}, "electron_density_of_states_mass_mₑ": 6.9, "effective_density_of_conduction_states_at_300_K_per_cm3": 4.5e+20, "conduction_bottom_at": "zone-boundary point k = (0, 0, 0.5)", "distance_to_the_next_conduction_band_eV": 0.0, "hole_mass_mₑ": 1.8, "hole_masses_by_direction_mₑ": {"along b": 0.94, "along a": 1.7, "normal to the ab plane": "over 50"}, "hole_density_of_states_mass_mₑ": 4.6, "effective_density_of_valence_states_at_300_K_per_cm3": 2.4e+20, "valence_top_at": "near k = (0.5, 0.45, −0.5)", "distance_to_the_next_valence_band_eV": 0.0}, "ground_state": {"method": "r²SCAN", "program": "dft", "energy_above_hull_meV_per_atom": 0, "magnetic_order": "none"}, "notes_on_the_results": {"notes": ["Electrons, whose edge lies at the zone-boundary point k = (0, 0, 0.5): 1.28 mₑ along b, 5.54 along a and 900 normal to the ab plane, with a harmonic mean of 3.12. Their density-of-states mass, with all bands and valleys, is 6.89 mₑ. At the edge's own wavevector, the next band lies 0.01 eV higher. Among the states within 0.1 eV of the edge, that vertical distance falls to zero.", "Holes, whose edge lies at a point near k = (0.5, 0.45, −0.5): 0.94 mₑ along b, 1.67 along a and over 220 normal to the ab plane, with a harmonic mean of 1.80. Their density-of-states mass, with all bands and valleys, is 4.57 mₑ. At the edge's own wavevector, the next band lies 0.08 eV lower. Among the states within 0.1 eV of the edge, that vertical distance falls to zero.", "A check of the slopes at some points suggests that the interpolation makes the holes about 7% too light."]}, "run_times": {"this_property": ["r²SCAN single point with band energies, 6 runs (22 atoms, 36 k-points): from 8 s (bands at 56 k-points) to 46 s (bands at 320 k-points) on 16 vCPUs, summing to 2.7 min.", "r²SCAN single point with band energies (22 atoms, 36 k-points, bands at 2 k-points): 23 s on 4 vCPUs (Intel Xeon).", "BoltzTraP2, band interpolation and Boltzmann transport (22 atoms, 6 bands, 743 irreducible k-points): 26 s on 4 vCPUs (Intel Xeon).", "Together these used 46 vCPU-minutes."]}}